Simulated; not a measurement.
{"material": "amorphous SiO₂/largely crystalline HfO₂ with an oxide layer of 50% Gd and 50% La, at 10.9×10¹⁴ cations/cm²", "family": "thinner and thicker dipole layers between amorphous silica and largely crystalline hafnia", "design": {"dopant": "Gd", "codopant": "La", "share": 50, "cations": 12}, "added_cations_1e14_per_cm2": {"Gd": 5.44, "La": 5.44}, "method": "Learned potentials made this structure. NEP89 quenched the two films, and PET-MAD relaxed them, and then, with every mass set to 25 u, melted the middle of the stack at 5000 K, held it at 3200 K for 4.5 ps, cooled it to 1400 K in 9 ps and then to 100 K, and relaxed it. r²SCAN in VASP at 420 eV (PAW, Γ point, dipole correction) then relaxed it for up to 12 steps, towards 0.12 eV/Å. Atoms tagged 0 stayed where the potentials put them, and those tagged 2 moved as one body. A threshold shift is the vacuum step of a blank, which is the same stack with a layer of HfO₂, less this stack's. The learned potential is poor for open 4f shells, so it melted Y in place of Gd, and only the DFT relaxation tells the two apart. There Gd is trivalent, with its 4f electrons held in the core, so their levels are left out of the gap. Our DFT code has no PAW file of Eu, Gd or Yb with 4f in the core, so VASP calculated these cells. The undoped ones are our DFT code's. The blank's layer has as many cations as this one. What HSE06 adds to the blank is taken from a blank with eight. No cell was tested for whether bonds still join the silica to the hafnia.", "check_against_measurements": "At this dose the method failed its check. With La, Al and Y, mean shifts from the blank were 0.37 V off, where predicting no shift gives 0.29, though the three came out in the measured order. From the stack with no layer, which wasn't the check's zero, they were 0.20 V off. The measured values were interpolated or scaled from other doses, and the other elements and quantities are unchecked at this one. Measured with Gd alone, in other stacks: about −0.35 V from a cap of unknown dose, though +0.11 V without the gate's silicon overlayer (Caraveo-Frescas et al., Applied Physics Letters, 2012). Measured with La alone, in other stacks: −55 mV for each 10¹⁴/cm² (Suarez-Segovia et al., IEEE Electron Device Letters), and −0.35 V from a cap of unknown dose (Sato et al., VLSI Symposium 2008).", "limits": "There is no silicon channel, gate metal or fixed charge, and the layer was put at the interface by hand. The potentials have no explicit long-range electrostatics. PET-MAD's energies favour large dipoles more than r²SCAN's do, so it probably exaggerates differences between layers. The slab's free faces can set its gap. The melt's height is fixed by an assumed volume for each oxide, which the added thickness mostly repeats.", "note": "This is one small glass. Its step scatters from glass to glass by 0.6 to 1.2 V, depending on the layer, so only the mean of many is a prediction. A state's shares are of its weight inside VASP's PAW spheres, and another division would give other shares.", "zero_of_the_shifts": "The blank only adds HfO₂ to HfO₂, which should shift nothing, yet its vacuum step lies 0.41 ± 0.05 V from that of the stack with no layer, for an unknown cause. So the zero of these shifts is unsure by about that much, and those from the blank were mostly more negative than the measured ones.", "threshold_shift_of_all_cells_V": {"mean": -0.717, "standard_error": 0.077, "cells": 127, "mean_from_the_stack_with_no_layer": -0.307}, "r2SCAN": {"vacuum_step_hafnia_less_silica_eV": -0.146, "slab_gap_eV": 3.874, "highest_filled_state_shares": {"Si": 0.0, "O": 0.91, "Hf": 0.05, "La": 0.02, "Gd": 0.01}, "lowest_empty_state_shares": {"Si": 0.01, "O": 0.02, "Hf": 0.0, "La": 0.97, "Gd": 0.01}, "threshold_shift_V": -1.789, "largest_force_left_eV_per_angstrom": 0.165, "dopants": {"Gd": {"effective_coordination_number": 6.02, "oxygen_bond_angstrom": 2.304, "share_of_its_oxygens_on_Si": 0.52, "share_of_its_oxygens_on_Hf": 0.45}, "La": {"effective_coordination_number": 5.28, "oxygen_bond_angstrom": 2.422, "share_of_its_oxygens_on_Si": 0.65, "share_of_its_oxygens_on_Hf": 0.39}}, "Si_O_Si_bridges": 36, "oxygens_on_one_Si": 24, "O_O_bonds": 0}, "structure_from_the_learned_potentials": {"cell_angstrom": [10.5, 10.5, 31.0], "elements": "Si O Si Si Si O O Si O O Si O O O O O Si O Si O O O O Si O Si Si O O O O Si O O O Si Si Si O O O Si Si Si Si O Si O O O O O O Si O O Si O O O O O O O O O Si O O Si O O Hf Hf O O O O Hf O Hf O O O O O O O Hf O O O O Hf Hf O O O Hf Hf O O Hf Hf O O O Hf O O O O O O O Hf Hf O Hf O O O O O O O O Hf O Hf O Hf Hf O O Hf O Hf O Hf O Hf Hf O La Gd O O Gd O La La La O O O O O O O Gd Gd Gd Gd O La O O O O O O La O", "tags": "000101000001100001110101011000110100001110110110101011000011010011101011212221211122111211212222122122212211221122212211112211121211211221221111111111111111111111111111111111", "positions_angstrom": [[4.517, 4.554, 6.374], [3.075, 4.313, 7.067], [4.161, 9.939, 6.391], [6.067, 7.112, 10.957], [8.043, 7.101, 6.457], [4.041, 0.855, 10.451], [4.951, 3.144, 5.718], [3.866, 0.668, 8.872], [1.1, 3.578, 8.734], [8.564, 9.489, 8.823], [5.426, 1.963, 6.734], [1.963, 0.663, 12.15], [9.639, 1.326, 12.32], [9.339, 2.092, 8.462], [1.422, 2.11, 6.627], [8.844, 5.83, 5.86], [1.598, 0.598, 7.207], [7.348, 6.651, 11.859], [3.506, 1.222, 12.014], [6.456, 8.483, 10.172], [9.036, 8.365, 6.519], [8.26, 3.501, 12.875], [6.899, 2.22, 7.3], [0.029, 4.094, 16.087], [2.257, 0.732, 8.686], [8.694, 7.456, 12.381], [7.707, 9.495, 10.25], [7.51, 6.721, 7.954], [4.508, 1.939, 8.088], [8.569, 0.456, 6.565], [8.713, 8.899, 11.459], [1.961, 8.658, 14.459], [5.689, 4.797, 7.481], [5.715, 2.182, 18.123], [2.621, 10.382, 6.172], [6.006, 6.187, 8.253], [9.541, 4.578, 6.576], [8.461, 1.982, 7.081], [4.75, 7.277, 11.84], [5.78, 5.997, 9.822], [7.169, 0.059, 14.175], [9.264, 9.726, 7.355], [1.02, 7.338, 11.98], [6.088, 2.083, 16.534], [1.624, 3.633, 7.181], [2.162, 10.202, 14.94], [7.953, 0.008, 15.6], [5.227, 0.574, 5.919], [7.331, 0.488, 10.602], [0.638, 4.596, 6.316], [8.667, 7.405, 13.975], [5.017, 7.252, 7.532], [0.898, 8.513, 13.216], [4.586, 7.076, 13.461], [9.304, 4.631, 8.209], [4.519, 5.859, 5.383], [5.155, 7.275, 5.906], [0.322, 10.137, 7.4], [4.546, 8.954, 16.801], [7.396, 9.196, 16.425], [6.736, 7.377, 5.522], [1.258, 8.316, 10.708], [4.384, 8.617, 5.484], [4.37, 9.854, 8.031], [1.494, 4.767, 15.747], [9.807, 3.436, 10.672], [9.69, 3.013, 12.271], [8.979, 3.137, 6.059], [10.018, 6.7, 11.835], [10.008, 3.449, 9.094], [2.018, 6.18, 12.406], [0.552, 3.325, 13.091], [3.777, 2.977, 24.097], [5.616, 4.708, 17.875], [9.021, 1.566, 23.612], [3.78, 1.605, 25.571], [2.03, 4.095, 23.795], [6.013, 6.229, 16.509], [0.279, 2.981, 24.092], [7.067, 8.571, 22.028], [5.565, 10.016, 21.585], [7.302, 3.471, 22.011], [5.526, 1.567, 23.611], [3.775, 6.865, 25.542], [5.069, 1.215, 15.69], [0.359, 8.95, 21.942], [5.656, 8.876, 19.828], [2.033, 9.352, 23.783], [3.706, 7.512, 20.142], [6.142, 3.63, 15.982], [7.278, 4.426, 25.615], [7.053, 5.938, 21.42], [3.774, 4.423, 25.617], [0.281, 8.235, 24.063], [5.526, 5.573, 25.181], [9.026, 4.092, 23.8], [7.998, 7.162, 18.245], [3.784, 9.661, 25.601], [9.031, 0.311, 25.189], [2.006, 5.287, 17.904], [5.526, 4.093, 23.805], [0.28, 4.426, 25.61], [7.281, 8.232, 24.067], [5.47, 4.675, 21.709], [0.277, 6.865, 25.535], [5.523, 6.82, 23.589], [3.698, 3.523, 22.002], [8.895, 4.901, 21.763], [5.535, 9.35, 23.786], [2.03, 6.825, 23.585], [0.149, 3.912, 17.754], [9.098, 3.88, 20.102], [7.275, 1.607, 25.572], [0.282, 9.663, 25.601], [0.28, 1.606, 25.562], [7.402, 7.573, 20.302], [3.782, 8.233, 24.065], [7.275, 6.866, 25.544], [9.167, 5.231, 18.582], [3.913, 0.661, 21.12], [7.529, 4.207, 18.174], [4.053, 6.006, 21.405], [9.022, 6.822, 23.586], [7.284, 9.662, 25.606], [0.302, 4.326, 22.139], [3.822, 8.669, 21.967], [2.365, 9.183, 19.839], [2.029, 5.573, 25.174], [2.068, 4.27, 19.709], [7.275, 2.979, 24.098], [0.636, 0.857, 21.086], [9.209, 0.1, 21.293], [9.028, 5.573, 25.176], [3.688, 4.213, 17.616], [1.819, 6.734, 20.728], [5.533, 0.311, 25.19], [2.034, 1.569, 23.61], [2.137, 4.974, 21.603], [9.03, 9.35, 23.784], [2.033, 0.311, 25.187], [3.422, 8.156, 13.923], [2.1, 10.152, 21.629], [6.071, 7.913, 17.508], [7.136, 0.709, 21.308], [7.085, 5.407, 14.594], [0.548, 1.105, 14.113], [9.256, 5.12, 15.939], [10.459, 2.541, 15.625], [5.008, 9.804, 14.75], [8.836, 9.038, 20.167], [0.445, 10.325, 10.692], [6.818, 1.54, 12.508], [9.682, 7.845, 16.292], [8.994, 1.146, 19.591], [1.499, 7.879, 15.772], [5.441, 3.892, 19.912], [3.527, 2.78, 12.421], [9.284, 6.396, 20.381], [0.24, 6.475, 18.049], [4.452, 5.521, 13.843], [2.435, 9.332, 17.472], [0.297, 8.014, 19.79], [7.33, 2.526, 19.837], [2.51, 4.438, 13.519], [2.909, 7.046, 18.28], [3.49, 2.322, 19.361], [7.622, 1.383, 16.444], [9.565, 10.387, 15.423], [4.66, 0.447, 12.857], [5.877, 7.7, 14.182], [0.237, 9.305, 17.872], [2.164, 0.999, 17.993], [10.397, 1.196, 17.835], [5.491, 6.566, 19.043]]}, "structure_after_r2SCAN": {"cell_angstrom": [10.5, 10.5, 31.0], "elements": "Si O Si Si Si O O Si O O Si O O O O O Si O Si O O O O Si O Si Si O O O O Si O O O Si Si Si O O O Si Si Si Si O Si O O O O O O Si O O Si O O O O O O O O O Si O O Si O O Hf Hf O O O O Hf O Hf O O O O O O O Hf O O O O Hf Hf O O O Hf Hf O O Hf Hf O O O Hf O O O O O O O Hf Hf O Hf O O O O O O O O Hf O Hf O Hf Hf O O Hf O Hf O Hf O Hf Hf O La Gd O O Gd O La La La O O O O O O O Gd Gd Gd Gd O La O O O O O O La O", "tags": "000101000001100001110101011000110100001110110110101011000011010011101011212221211122111211212222122122212211221122212211112211121211211221221111111111111111111111111111111111", "positions_angstrom": [[4.517, 4.554, 6.374], [3.075, 4.313, 7.067], [4.161, 9.939, 6.391], [6.174, 7.102, 10.925], [8.043, 7.101, 6.457], [4.118, 0.838, 10.414], [4.951, 3.144, 5.718], [3.866, 0.668, 8.872], [1.1, 3.578, 8.734], [8.564, 9.489, 8.823], [5.426, 1.963, 6.734], [2.085, 0.662, 12.076], [9.774, 1.354, 12.263], [9.339, 2.092, 8.462], [1.422, 2.11, 6.627], [8.844, 5.83, 5.86], [1.598, 0.598, 7.207], [7.485, 6.64, 11.786], [3.638, 1.166, 11.976], [6.527, 8.483, 10.153], [9.036, 8.365, 6.519], [8.368, 3.513, 12.904], [6.899, 2.22, 7.3], [0.272, 4.113, 15.974], [2.257, 0.732, 8.686], [8.836, 7.458, 12.293], [7.749, 9.527, 10.266], [7.51, 6.721, 7.954], [4.508, 1.939, 8.088], [8.569, 0.456, 6.565], [8.807, 8.912, 11.414], [2.144, 8.642, 14.308], [5.689, 4.797, 7.481], [5.959, 2.146, 17.926], [2.621, 10.382, 6.172], [6.006, 6.187, 8.253], [9.541, 4.578, 6.576], [8.461, 1.982, 7.081], [4.84, 7.249, 11.772], [5.852, 5.966, 9.817], [7.417, 0.019, 14.013], [9.264, 9.726, 7.355], [1.166, 7.328, 11.812], [6.364, 2.134, 16.345], [1.624, 3.633, 7.181], [2.396, 10.175, 14.81], [8.189, 0.02, 15.443], [5.227, 0.574, 5.919], [7.362, 0.51, 10.634], [0.638, 4.596, 6.316], [8.863, 7.396, 13.886], [5.017, 7.252, 7.532], [1.107, 8.53, 13.033], [4.761, 7.039, 13.39], [9.304, 4.631, 8.209], [4.519, 5.859, 5.383], [5.155, 7.275, 5.906], [0.322, 10.137, 7.4], [4.835, 8.999, 16.726], [7.619, 9.237, 16.3], [6.736, 7.377, 5.522], [1.364, 8.294, 10.521], [4.384, 8.617, 5.484], [4.37, 9.854, 8.031], [1.737, 4.757, 15.598], [9.788, 3.487, 10.658], [9.78, 3.028, 12.247], [8.979, 3.137, 6.059], [10.146, 6.717, 11.703], [10.008, 3.449, 9.094], [2.161, 6.17, 12.232], [0.673, 3.376, 12.987], [4.102, 3.044, 23.88], [5.878, 4.788, 17.73], [9.345, 1.634, 23.395], [4.104, 1.672, 25.355], [2.354, 4.162, 23.578], [6.302, 6.319, 16.423], [0.603, 3.048, 23.876], [7.351, 8.568, 21.844], [5.897, 10.014, 21.376], [7.605, 3.488, 21.809], [5.85, 1.634, 23.394], [4.1, 6.932, 25.326], [5.417, 1.316, 15.363], [0.686, 9.016, 21.774], [6.072, 8.922, 19.589], [2.357, 9.419, 23.566], [3.964, 7.491, 19.988], [6.415, 3.697, 15.858], [7.602, 4.493, 25.399], [7.376, 5.93, 21.231], [4.099, 4.49, 25.4], [0.605, 8.302, 23.846], [5.85, 5.64, 24.964], [9.35, 4.159, 23.584], [8.28, 7.19, 18.111], [4.108, 9.728, 25.384], [9.355, 0.378, 24.972], [2.282, 5.293, 17.744], [5.85, 4.16, 23.588], [0.604, 4.492, 25.393], [7.605, 8.299, 23.851], [5.786, 4.708, 21.511], [0.601, 6.932, 25.318], [5.848, 6.887, 23.372], [4.02, 3.537, 21.8], [9.214, 4.881, 21.546], [5.859, 9.417, 23.569], [2.354, 6.892, 23.368], [0.434, 3.938, 17.632], [9.4, 3.872, 19.896], [7.599, 1.674, 25.356], [0.606, 9.73, 25.384], [0.604, 1.673, 25.346], [7.757, 7.584, 20.158], [4.106, 8.3, 23.848], [7.599, 6.932, 25.327], [9.427, 5.244, 18.405], [4.249, 0.656, 20.919], [7.776, 4.25, 18.027], [4.351, 6.016, 21.265], [9.346, 6.889, 23.369], [7.609, 9.729, 25.39], [0.621, 4.284, 21.924], [4.164, 8.69, 21.758], [2.681, 9.189, 19.673], [2.354, 5.64, 24.957], [2.384, 4.293, 19.536], [7.599, 3.046, 23.881], [0.98, 0.875, 20.851], [9.55, 0.109, 21.159], [9.352, 5.64, 24.959], [3.972, 4.273, 17.434], [2.132, 6.727, 20.574], [5.857, 0.378, 24.973], [2.358, 1.636, 23.393], [2.462, 4.965, 21.424], [9.354, 9.417, 23.567], [2.358, 0.378, 24.97], [3.607, 8.1, 13.86], [2.429, 10.193, 21.434], [6.348, 7.996, 17.462], [7.479, 0.687, 21.185], [7.309, 5.453, 14.491], [0.755, 1.118, 14.036], [9.501, 5.139, 15.85], [10.653, 2.559, 15.537], [5.248, 9.755, 14.656], [9.156, 9.04, 20.068], [0.525, 10.287, 10.676], [6.836, 1.632, 12.54], [9.881, 7.869, 16.179], [9.294, 1.12, 19.455], [1.656, 7.854, 15.603], [5.714, 3.932, 19.716], [3.75, 2.714, 12.4], [9.589, 6.388, 20.21], [0.505, 6.474, 17.88], [4.652, 5.486, 13.766], [2.696, 9.347, 17.306], [0.607, 8.026, 19.605], [7.61, 2.502, 19.652], [2.683, 4.444, 13.406], [3.137, 7.065, 18.128], [3.795, 2.349, 19.195], [7.89, 1.416, 16.264], [9.798, 10.362, 15.272], [4.779, 0.332, 12.757], [6.085, 7.672, 14.04], [0.481, 9.358, 17.713], [2.461, 1.028, 17.838], [10.701, 1.227, 17.738], [5.702, 6.59, 18.912]]}, "run_times": ["melt and quench of 2 cells with the learned potential PET-MAD, 64 runs (174 atoms): 2,532 to 4,941 s each on 4 vCPUs (AMD EPYC, Intel Xeon).", "r²SCAN relaxation in VASP, 127 runs (174 atoms): 2,236 to 8,205 s each on 16 vCPUs (AMD EPYC, Intel Xeon).", "HSE06 single point in VASP, 4 runs (174 atoms): 1,864 to 2,504 s each on 16 vCPUs (AMD EPYC, Intel Xeon)."]}